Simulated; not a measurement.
{"formula": "GaHPo", "space_group": "Cm", "property": "relaxed structure and formation energy", "method": {"name": "r²SCAN+rVV10", "program": "our DFT code", "known_error": "On layered crystals in our tests, it missed measured formation enthalpies by 0.08 eV per atom and volumes by 1.9% on average."}, "notes": ["A learned potential took the relaxation's first steps, and DFT finished it. No distortion of lower symmetry was looked for, except any that an order of spins or orbitals brings, so the crystal may be unstable against one.", "The values with spin–orbit coupling rest on a further run, with no atom moved. All the others leave it out. In our tests on six compounds, our DFT code and VASP differed by 0.01 eV per atom on average in the coupling's effect on the formation energy.", "The hull is built from a list of measured and predicted phases of these elements, in the same method. Most of those were relaxed by a learned potential and then loosely by DFT, which in a few left the potential's cell as it was.", "Without spin–orbit coupling, which lowers free atoms of Tl, Pb, Bi and Po, the cohesive energy is too high.", "The density takes Po's mass number as 209.", "The formation energy leaves out zero-point energy, which matters with so much hydrogen.", "A label such as Ga1 counts that element's sites, in the structure's order.", "Our list of phases has no other structure of this formula, so none was compared.", "Nearly all the compounds of Po from which the hull is built are copies of like elements' compounds, so a missing competing phase is likelier than usual.", "Polonium has no stable isotope, so this crystal is radioactive.", "Without spin–orbit coupling, the gap in r²SCAN+rVV10 of a compound of Pb, Bi or Po can be far wider than the real one, as it is in PbTe and Bi₂Te₃.", "With spin–orbit coupling a gap in r²SCAN+rVV10 is usually too narrow, so it needn't be nearer the real one than the gap without."], "structure": {"cell": {"a": 7.255, "b": 4.188, "c": 10.815, "beta": 90.39}, "sites": [["Ga", "2a", 0, 0, 0], ["Ga", "2a", -0.0019, 0, 0.7757], ["H", "2a", 0.0329, 0, 0.4103], ["H", "2a", 0.9549, 0, 0.365], ["Po", "2a", 0.6636, 0, 0.6535], ["Po", "2a", 0.6679, 0, 0.1223]], "relaxed_in": "r²SCAN+rVV10", "before_relaxation": {"source": "a guess, made by putting other elements into another crystal's structure, with its cell estimated from like compounds, by learned potentials and a fit to DFT's volumes", "space_group": "Cm", "cell": {"a": 7.314, "b": 4.222, "c": 11.473, "beta": 90.86}, "sites": [["Ga", "2a", 0, 0, 0], ["Ga", "2a", 0.0003, 0, 0.7887], ["H", "2a", 0.0415, 0, 0.4064], ["H", "2a", 0.9511, 0, 0.3767], ["Po", "2a", 0.6648, 0, 0.6757], ["Po", "2a", 0.6697, 0, 0.1131]]}}, "values": {"formation_energy_eV_per_atom": -0.138, "energy_above_hull_meV_per_atom": 30, "cohesive_energy_eV_per_atom": 2.74, "band_gap_eV": 1.33, "gap_is_direct": false, "least_direct_gap_eV": 1.36, "density_g_per_cm3": 5.65, "volume_Å3_per_atom": 27.38, "magnetic_order": "none", "formation_energy_with_spin_orbit_eV_per_atom": -0.08, "band_gap_with_spin_orbit_eV": 0.52, "least_direct_gap_with_spin_orbit_eV": 0.74, "dimensions_of_bonding": 2, "is_polar": true, "nearest_neighbours_Å": {"H–H": 0.75, "Ga–Ga": 2.43, "Ga–Po": 2.76}, "neighbours": {"Ga1": "1 Ga at 2.43 Å and 3 Po at 2.76 Å", "Ga2": "1 Ga at 2.43 Å and 3 Po at 2.76 Å", "H1": "1 H at 0.75 Å", "H2": "1 H at 0.75 Å", "Po1": "3 Ga at 2.76 Å", "Po2": "3 Ga at 2.76 Å"}, "lowest_mixture_of_other_formulas": [{"formula": "GaPo", "space_group": "C2/m", "share_of_atoms": 0.667, "formation_energy_eV_per_atom": -0.25, "structure_is_by_analogy": true}, {"formula": "H2", "space_group": "I4/mmm", "share_of_atoms": 0.333, "formation_energy_eV_per_atom": -0.004, "structure_is_from": "the Materials Project"}], "energy_above_that_mixture_meV_per_atom": 30}, "notes_on_the_results": {"notes": ["The strongest bonds, judged by their lengths, form layers and separate H₂ groups, and the shortest contact between those is H–Po at 3.34 Å.", "The formation energy is relative to α-Ga, H₂ molecules and simple cubic Po.", "The relaxed crystal is itself among the listed phases, one built by analogy with a form of GaHTe.", "No moments survive from a start with parallel spins.", "The band gap is indirect, from a point near k = (0.01, 0.07, 0.02) to Γ. At their nearest, the two edges' k-points lie 0.10 Å⁻¹ apart. The least direct gap lies at Γ. Here k is in the reciprocal axes of the conventional cell."]}, "run_times": {"relaxation_and_ground_state": ["The learned potential PET-MAD, first guess at the structure, which DFT may not use (6 atoms): 15 s on 4 vCPUs (AMD EPYC).", "Our DFT code, r²SCAN+rVV10 single point, 2 runs (6 atoms): 14 s (50 k-points) and 65 s (48 k-points, spin-polarised) on 4 vCPUs (Intel Xeon).", "Our DFT code, r²SCAN+rVV10 relaxation, unconverged (6 atoms, 48 k-points, 30 steps): 12 min on 4 vCPUs (Intel Xeon).", "Our DFT code, r²SCAN+rVV10 relaxation (6 atoms, 72 k-points, 2 steps): 28 s on 4 vCPUs (Intel Xeon).", "Our DFT code, r²SCAN+rVV10 relaxation (6 atoms, 243 k-points, 16 steps): 2.3 min on 16 vCPUs (Intel Xeon).", "Our DFT code, r²SCAN+rVV10 single point with band energies, 4 runs (6 atoms, 72 k-points): from 15 s (bands at 15 k-points) to 30 s (bands at 106 k-points) on 4 vCPUs (Intel Xeon), summing to 80 s.", "Our DFT code, r²SCAN+rVV10+SOC single point with band energies, 2 runs (6 atoms, 50 k-points): 37 s (bands at 10 k-points) and 3.9 min (with a search for the band edges over many further k-points) on 16 vCPUs (Intel Xeon).", "Together these used 2.8 vCPU-hours."]}}